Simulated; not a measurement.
{"formula": "Ca3Mn2N4", "space_group": "C2/m", "property": "magnetic ground state among collinear orders", "method": {"name": "r²SCAN", "program": "dft", "known_error": "On metals of V to Ni other than oxides and halides in our tests, it told rightly whether a magnet has a net moment or is an antiferromagnet in 82 of 96, made strong magnets' net moments 14% too large on average, and gave moments to 13 of 22 that have no magnetic order. Its competing phases and elements may have used any of our builds. Put on one zero, their energies agreed within 0.13 meV per atom in nine of ten, but about one magnetic run in fifty ended in another state."}, "notes": ["The moments are spins alone, and a site's is that within a sphere whose radius is about 0.4 of its atom's shortest bond.", "A label such as N1 counts that element's sites, in the structure's order.", "Plain r²SCAN's moments in the antiferromagnetic metals that we tested were about right where the measured ones are large, but 1 to 2 μB too high where those are about 2 μB or less. Plain r²SCAN also gives moments, small or large, to many metals that have no magnetic order."], "caution": "Some of these results are doubtful; see the notes after them.", "values": {"magnetic_order": "antiferromagnetic", "kind_of_order_is_decided_in_this_method": true, "net_moment_μB_per_formula_unit": 0.0, "site_moments_μB": {"Mn": [2.75, -2.75], "N1": [0.06, -0.06]}, "list_of_orders": [{"order": "the ground state's order (spins opposed in all of the Mn–Mn pairs at 2.70 Å, none at 4.84 Å and all at 4.97 Å)", "energy_meV_per_magnetic_atom": -278}, {"order": "spins opposed in all of the Mn–Mn pairs at 2.70 Å, all at 4.84 Å and all at 4.97 Å", "energy_meV_per_magnetic_atom": -274}, {"order": "spins opposed in all of the Mn–Mn pairs at 2.70 Å, none at 4.84 Å and none at 4.97 Å", "energy_meV_per_magnetic_atom": -264}, {"order": "spins opposed in half of the Mn–Mn pairs at 2.70 Å, none at 4.84 Å and all at 4.97 Å", "energy_meV_per_magnetic_atom": -219}, {"order": "parallel spins", "energy_meV_per_magnetic_atom": 0}]}, "structure": {"cell": {"a": 11.192, "b": 3.403, "c": 8.884, "beta": 131.2}, "sites": [["Ca", "2a", 0, 0, 0], ["Ca", "4i", 0.3907, 0, 0.2148], ["Mn", "4i", 0.2707, 0, 0.6335], ["N", "4i", 0.12, 0, 0.3449], ["N", "4i", 0.2919, 0, 0.8627]], "relaxed_in": "r²SCAN", "starting_structure": "a calculated one from the Alexandria database"}, "ground_state": {"method": "r²SCAN", "program": "dft", "energy_above_hull_meV_per_atom": 44}, "notes_on_the_results": {"notes": ["By their coarse meshes of k-points, the list's energies can be several meV off.", "Spins are opposed in all of the Mn–Mn pairs at 2.70 Å and in none at 3.40 Å.", "This is the lowest state found from 28 collinear starts. The list's distances and energies, per Mn, are from rougher runs with fewer k-points, on one structure close to the final one. With the two compared states relaxed and with the full k-points, this state lies 208 meV per Mn below parallel spins. The list leaves out further states, from −209 up.", "Without a U, r²SCAN may turn an insulating nitride with moments into a metal: in our tests HSE06 opened a gap of over 0.3 eV in 12 of 40 such metals."]}}